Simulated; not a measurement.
{"film": "amorphous In–Ga–Zn oxide (In:Ga:Zn = 2:1:1)", "defect": "one H in an oxygen vacancy", "method": "Plane-wave PAW DFT in VASP 6.6.1, with the potentials In_d, Ga_d_GW, Zn, O and H, at 450 eV, in a periodic amorphous cell of about 72 metal atoms, made self-consistent at the one k-point (¼, ¼, ¼). Each run begins with a rough one in PBEsol, which in a charged cell gives a BRMIX warning, as it starts from neutral atoms. Every run is a single point at a structure that r²SCAN relaxed in our DFT code, in a cell that a learned potential had quenched. A defect's structure is a minimum from a search about one site. It needn't be the lowest there, nor its charge the stable one. The cell has one defect for about 100 O, and a uniform background cancels any charge. Its O are matched to the perfect film's by the least movement, which also names any vacant site, and a distance from the defect is from the nearest of that site and its H. r²SCAN and LAK are meta-GGAs, and HSE06 is a screened hybrid. A shift is a core electron's binding energy, as XPS sees it, less its element's mean in the perfect cell. An initial-state shift has no hole, and is that of the depth of r²SCAN's 1s level, for the metals too. A shift with the hole comes from the cost in total energy of taking an electron from one atom's O 1s, In 3d, Ga 2p or Zn 2p shell and out of the cell, while the valence electrons relax, without spin, and the atoms and the other core electrons are held. That cost less the 1s level's depth is set against its mean over eight O, or two atoms of that metal, drawn at random from the perfect cell, and the difference is added to the initial-state shift. A defect's cell is aligned with the perfect one on the levels of the half of the atoms that lie furthest from the defect. The atoms described are any hydroxyl's O, the nearest metal to any H on metal and, where electrons are trapped, the nearby metal or pair of metals whose spheres gain most s electrons in r²SCAN. Beside an H, those must also match the metals that hold the electrons in our DFT code. If that leaves no O or no metal, the most changed one is added, which is that within 4 Å whose 1s level the defect moves most, up or down. In, Ga and Zn count as bonded to O within 2.65, 2.35 and 2.5 Å, and to H within 2.45, 2.2 and 2.25, and H to O within 1.3.", "film's_making": "The film is modelled by 8 cubic, periodic and stoichiometric cells of 171 atoms, with no surface and no hydrogen of their own. A learned potential cooled each from a melt, at 10 K/ps from 1,900 to 700 K, at no pressure. r²SCAN relaxed the cells to zero pressure, though a cube keeps a shear stress of about 1 GPa, and aged them: it put a vacancy (neutral, and +2) or a proton at each O, or a hydride beside each metal atom, relaxed, undid that and relaxed again, and kept any form that was over 0.04 eV lower with no O–O or metal–metal bond. A wider search can still find lower ones. A sputtered or ALD film isn't made so, and its structure may differ.", "known_errors": "An initial-state shift can have the wrong sign beside a defect: in our first 450 or so defects, r²SCAN's hole added 0.4 to 1.0 eV at a hydroxyl, and took 0.3 to 1.0 eV from a metal with trapped electrons, 0.2 ± 0.1 from a hydride's metal and 0.1 ± 0.2 from an O beside a vacancy. Beside a charged defect that was alone, with no free carriers, the shifts would be roughly 0.2 eV higher for each positive charge and lower for each negative one, which can be 100% of them, and that isn't added. The few drawn atoms leave the zero of the shifts with a hole unsure by about 0.04 eV, or 8% of a shift of 0.5 eV. In five defects' cells, a cutoff of 600 eV or four k-points moved r²SCAN's shifts by at most 0.01 eV, or 2% of their mean size. Between gases, such shifts were within about 5% of those of PySCF with all electrons, though each metal had only two or three gases. No larger cell was tried, and no second code has repeated a film.", "lab_check": "Against hydroxyls' measured O 1s shifts in eight crystalline hydroxides and oxyhydroxides, r²SCAN's were 14% (0.16 eV) off on average, mostly too small, which passes our bar of 25%. LAK's and HSE06's were 12% off. In amorphous InGaZnO₄, ZnGa₂O₄ and ZnAl₂O₄, seven separations of O 1s from a metal's line, less the same in that metal's own oxide, were 92% (0.23 eV) off in r²SCAN, which misses that bar, though the sources themselves scatter by 0.1 to 0.3 eV. The shifts of metal–metal bonds in GaSe and InSe had the right sign and were 33% too small, but are too few for a test. No shift at a vacancy or a hydride was checked.", "series": "XPS shifts: single H atoms in oxygen vacancies in amorphous In–Ga–Zn oxide (In:Ga:Zn = 2:1:1)", "cell": {"name": "cell 2, site 155", "atoms_with_no_defect": "In36 Ga18 Zn18 O99", "side_Å": 13.01, "film's_density_g/cm³": 6.1}, "charge": "−1", "hydrogen_is": "H on metal", "metals_about_the_vacant_site_in_the_perfect_film": "In2GaZn", "atoms_within_4_Å_of_the_defect_or_described_below,_by_their_numbers_in_this_cell,_xyz_in_Å": "the vacant site: 1.58 -0.13 -2.43; H 170: 0.00 0.00 0.00; Ga 46: 2.26 0.01 -3.86; In 34: 1.58 0.66 -0.23; In 15: -0.11 0.70 -2.93; O 120: 2.02 -2.03 -3.65; Zn 62: 0.82 -2.27 -2.04; O 140: -1.78 -1.52 0.77; Zn 66: -2.26 -0.63 -0.92; O 78: 1.03 -2.30 -0.02; O 125: 0.32 2.25 -1.36; O 103: 3.98 0.67 -3.47; O 130: -0.93 -1.21 -2.28; O 143: 3.41 -0.46 -0.41; O 133: 1.69 1.54 1.73; Ga 49: -1.24 -0.96 2.40; O 147: -0.07 -0.70 -4.79; Zn 70: 4.33 0.84 -1.62; O 97: -2.18 1.15 -1.85; Ga 47: -1.47 2.57 -0.91; O 94: -1.69 2.50 0.88; O 158: 0.51 -1.04 3.00; O 151: 3.11 2.24 -0.78; Zn 71: 0.14 2.92 1.54; O 127: 2.07 0.48 -5.70; In 3: -0.85 -3.34 0.16; Ga 41: 2.48 -2.37 1.00; O 76: 1.56 3.10 -3.99; Ga 36: 0.90 -2.71 -5.08; In 8: 1.89 3.60 -1.91; O 128: -2.17 0.51 3.11; O 157: -1.14 1.95 -4.29; O 123: 4.79 -2.38 -2.58; Zn 67: 3.44 -3.49 -3.49; O 132: 3.28 -0.99 2.06", "about_this_form": ["A wider search in r²SCAN has since found a lower form at this site and charge.", "In r²SCAN this form's highest filled level lies over the conduction edge or within 0.3 eV of it, so in a larger cell the band may take its electrons.", "Its H is bonded as at charge +1, and metals nearby trap the two further electrons. Except in Ga-rich films with no In, such forms nearly always lie over their site's form at +1 in HSE06, even with the Fermi level at the conduction edge."], "atoms": [{"line": "O 1s of atom 125", "is": "the most changed O within 4 Å", "neighbours_(and_how_many_O_each_metal_has)": "Ga at 1.87 Å (4 O), In at 2.14 Å (6 O), In at 2.24 Å (5 O), In at 2.32 Å (4 O)", "from_the_defect_Å": 2.65, "in_the_perfect_film": "Ga at 1.92 Å (4 O), In at 2.21 Å (6 O), In at 2.24 Å (6 O), In at 2.28 Å (6 O)", "moved_from_there_Å": 0.34, "initial-state_shift_in_r²SCAN_eV": -0.1, "of_which_the_change_from_the_perfect_film_eV": -0.5, "shift_with_the_hole_eV": {"r²SCAN": -0.33, "LAK": -0.35, "HSE06": -0.36}}, {"line": "In 3d of atom 34", "is": "the nearest metal to an H on metal", "neighbours": "O at 2.14, 2.15, 2.26 and 2.32 Å; H at 1.73 Å; nearest metal Zn at 3.08 Å", "from_the_defect_Å": 1.73, "in_the_perfect_film": "O at 2.16, 2.16, 2.17, 2.23, 2.24 and 2.29 Å; nearest metal Zn at 2.99 Å", "moved_from_there_Å": 0.26, "initial-state_shift_in_r²SCAN_eV": 0.24, "of_which_the_change_from_the_perfect_film_eV": -0.04, "shift_with_the_hole_eV": {"r²SCAN": -0.18, "LAK": -0.18, "HSE06": -0.22}}, {"line": "Ga 2p of atom 46", "is": "a metal with a share of the trapped electrons", "neighbours": "O at 1.88, 1.91 and 2.06 Å; nearest metal In at 2.65 Å", "from_the_defect_Å": 1.59, "in_the_perfect_film": "O at 1.86, 1.87, 1.91 and 1.91 Å; nearest metal Zn at 3.02 Å", "moved_from_there_Å": 0.53, "s_electrons_gained_in_r²SCAN": 0.13, "initial-state_shift_in_r²SCAN_eV": 0.2, "of_which_the_change_from_the_perfect_film_eV": -0.13, "shift_with_the_hole_eV": {"r²SCAN": -0.4, "LAK": -0.43, "HSE06": -0.43}}, {"line": "In 3d of atom 15", "is": "a metal with a share of the trapped electrons", "neighbours": "O at 2.11, 2.18, 2.24, 2.33 and 2.38 Å; nearest metal Ga at 2.65 Å", "from_the_defect_Å": 1.95, "in_the_perfect_film": "O at 2.07, 2.13, 2.16, 2.17, 2.21 and 2.33 Å; nearest metal Ga at 3.00 Å", "moved_from_there_Å": 0.22, "s_electrons_gained_in_r²SCAN": 0.09, "initial-state_shift_in_r²SCAN_eV": -0.12, "of_which_the_change_from_the_perfect_film_eV": 0.25, "shift_with_the_hole_eV": {"r²SCAN": -0.68, "LAK": -0.7, "HSE06": -0.76}}], "other_atoms_within_4_Å": {"columns": "the atom (and its neighbours), its distance from the defect in Å, its initial-state shift in r²SCAN, and the change in that from the perfect film, in eV", "rows": ["O 120 (Ga2Zn2) 2.30 0.50 0.12", "Zn 62 (4 O, was 5 O) 2.30 0.08 0.16", "O 140 (InGaZn) 2.47 -0.04 -0.17", "Zn 66 (4 O) 2.52 -0.07 0.06", "O 78 (InGaZn, was In2GaZn) 2.52 -0.27 -0.41", "O 103 (InGaZn) 2.73 0.20 -0.16", "O 130 (In2Zn2) 2.74 -0.48 0.17", "O 143 (In2GaZn) 2.74 -0.06 0.11", "O 133 (In3Zn) 2.86 0.03 -0.28", "Ga 49 (4 O) 2.87 0.01 -0.06", "O 147 (In2Ga2, was In2Ga) 2.93 -0.66 0.12", "Zn 70 (4 O) 3.03 0.30 -0.09", "O 97 (InGaZn2) 3.08 -0.22 -0.02", "Ga 47 (4 O) 3.10 -0.34 -0.14", "O 94 (InGaZn) 3.14 0.23 -0.06", "O 158 (In2Ga) 3.22 -0.11 -0.02", "O 151 (In3Zn) 3.27 0.06 -0.04", "Zn 71 (4 O) 3.30 0.05 -0.03", "O 127 (Ga3) 3.37 0.01 -0.11", "In 3 (5 O) 3.45 -0.04 -0.27", "Ga 41 (4 O) 3.57 0.05 -0.16", "O 76 (In3) 3.58 -0.61 -0.17", "Ga 36 (5 O, was 4 O) 3.76 -0.09 0.04", "In 8 (6 O) 3.78 -0.34 -0.26", "O 128 (In3Ga) 3.83 0.40 -0.06", "O 157 (In3Zn) 3.89 -0.19 0.00", "O 123 (In2Zn) 3.92 -0.42 -0.02", "Zn 67 (4 O) 3.98 -0.19 0.02", "O 132 (In2Ga2) 3.99 0.18 0.00"]}, "initial-state_shifts_in_r²SCAN_of_the_cell's_98_O": {"mean_change_from_the_perfect_film_of_the_19_within_4_Å_eV": -0.08, "greatest_eV": {"here": 1.08, "at_the_same_sites_in_the_perfect_film": 1.22}, "number_over_+0.8_eV": {"here": 1, "at_the_same_sites_in_the_perfect_film": 1}}, "rough_addition_to_the_shifts_beside_the_defect_if_it_were_alone,_with_no_background_or_free_carriers,_as_a_point_charge_in_the_film's_calculated_static_permittivity_eV": -0.19, "mean_seconds_for_one_hole_on_16_vCPUs,_with_the_last_two_starting_from_r²SCAN's_orbitals": {"the start in PBEsol": 228, "r²SCAN": 408, "LAK": 500, "HSE06": 2714}, "run_times": ["r²SCAN ground state, with core levels and field gradients, in VASP, 2 runs (171 atoms): 487 to 926 s each on 16 vCPUs (AMD EPYC).", "single points with a core hole in r²SCAN, then LAK, then HSE06, in VASP, 4 runs (171 atoms): 2,624 to 5,077 s each on 16 vCPUs (AMD EPYC, Intel Xeon).", "LAK ground state, with core levels and field gradients, in VASP (171 atoms): 790 s on 16 vCPUs (AMD EPYC).", "HSE06 ground state, with core levels and field gradients, in VASP (171 atoms): 2,801 s on 16 vCPUs (Intel Xeon)."]}